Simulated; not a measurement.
{"formula": "Hf4GeC2", "space_group": "Cmcm", "property": "orbital make-up of the electronic states", "method": {"name": "r²SCAN, with Löwdin's projections of the states", "program": "our DFT code", "known_error": "In our tests on 61 crystals, our DFT code and VASP agreed within 0.05 eV on a centre and 1 point on a share nine times in ten, but another choice of orbitals often changes a share by 10 to 60% of itself, and typically moves a centre by 0.1 eV, or by 0.3 for an early metal's d and 0.7 for a metal's p."}, "notes": ["Our DFT code projects the states on free atoms' orbitals, made orthogonal by Löwdin's method, and our own script averages over energy, so counts and shares are approximate.", "A shell's centre is the mean energy of the middle 80% of its filled states, over all its element's atoms, and its marks are the means around their 10% and 90% points. Its count includes its share of the bonds, so a formally empty shell has one too.", "Energies are from the Fermi level, and states are counted down to −17 eV. A shell may have gaps between its marks, so its centre is a mean and needn't be a level. Weight in a distant band can pull a mark far out, and the centre too.", "Densities of states are of both spins, and are converged to about 5%, except beside narrow peaks and in dips. Those at the Fermi level are averaged over about 0.1 eV, so beside a steep edge they take in its tail.", "The rest of the states lies in shells that aren't named, such as most elements' outer s, or in no orbital, as between the atoms. Most metals' empty p shells aren't projected on, so their neighbours' counts and shares take in part of that weight.", "These states are calculated without spin–orbit coupling, which would split Hf 5d."], "structure": {"cell": {"a": 3.397, "b": 11.133, "c": 11.566}, "sites": [["Hf", "4a", 0, 0, 0], ["Hf", "4c", 0, 0.4245, 0.25], ["Hf", "8f", 0, 0.2628, 0.6081], ["Ge", "4c", 0, 0.1082, 0.25], ["C", "8f", 0, 0.3643, 0.061]], "relaxed_in": "r²SCAN", "starting_structure": "a calculated one from the Alexandria database"}, "values": {"filled_shells": {"Hf 5d": {"electrons_per_atom": 2.9, "centre_eV": null, "lower_mark_eV": null, "upper_mark_eV": -0.5}, "Ge 4s": {"electrons_per_atom": 1.3, "centre_eV": -9.3, "lower_mark_eV": -10.2, "upper_mark_eV": -6.3}, "Ge 4p": {"electrons_per_atom": 3.1, "centre_eV": -3.11, "lower_mark_eV": -5.3, "upper_mark_eV": -1.6}, "C 2p": {"electrons_per_atom": 3.4, "centre_eV": -3.36, "lower_mark_eV": -5.2, "upper_mark_eV": -2.1}}, "states_at_the_fermi_level_per_eV_per_atom": 0.33, "mean_states_per_eV_per_atom_in_ranges_from_the_fermi_level": {"−1.5 to 0 eV": 0.42, "−0.3 to 0 eV": 0.4, "0 to 0.3 eV": 0.33, "0 to 1.5 eV": 0.34}, "shares_at_the_fermi_level_percent": {"Hf 5d": 79, "Ge 4p": 8, "C 2p": 8, "the rest": 5}, "states_at_the_fermi_level_per_eV_per_atom_of_its_element": {"Hf 5d": 0.46, "Ge 4s": 0.006, "Ge 4p": 0.19, "C 2p": 0.09}}, "ground_state": {"method": "r²SCAN", "program": "our DFT code", "energy_above_hull_meV_per_atom": 43, "magnetic_order": "none"}, "notes_on_the_results": {"notes": ["Part of Hf 5d lies far down, among the s bands, which pull its lower mark down to −8.3 eV, and can pull its centre too, which comes out at −2.88 eV, so neither is given as a value.", "Within 1.5 eV of the Fermi level the density of states, per eV and atom and averaged over about 0.1 eV, is highest (0.53) at −0.70 eV. It stays above half of that from −1.48 to +0.47 eV. Within 1.5 eV of the Fermi level it is lowest (0.20) at +0.60 eV."]}, "run_times": {"this_property": ["Our DFT code, r²SCAN single point with density of states (14 atoms, 363 k-points, 2,400-point k-mesh for the density of states): 56 s on 16 vCPUs (AMD EPYC)."]}}